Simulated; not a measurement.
{"formula": "Pd", "space_group": "Fm-3m", "property": "the elastic constants, and the bulk, shear and Young's moduli, in a hybrid", "method": {"name": "small strains in a hybrid, starting from the crystal as relaxed in B3LYP", "program": "dft", "run_in": "B3LYP", "in_general": "The crystal is strained slightly along each independent direction, in the hybrid that relaxed it and its own magnetic order. Each cell's atoms are relaxed on a coarse k-mesh, and r²SCAN's change of stress on a fine one corrects for that, except in a magnetic or correlated insulator, or where a strain nearly closes r²SCAN's gap. The moduli are Hill's means at 0 K. The DFT code relaxes the crystal and each strained cell's atoms, and gives the stresses. Our own scripts combine them and fit the constants.", "caveats": ["Those differ slightly, which adds to the error of any difference between the runs, and can by itself fail a check."]}, "caution": "Some of these results are doubtful; see the notes after them.", "structure": {"cell": {"a": 3.991}, "sites": [["Pd", "4a", 0, 0, 0]], "relaxed_in": "B3LYP", "starting_structure": "a measured one from the Crystallography Open Database"}, "values": {"bulk_modulus_in_GPa": null, "shear_modulus_in_GPa": null, "Young's_modulus_in_GPa": null}, "notes_on_the_results": {"notes": ["There are no reliable elastic constants in B3LYP. A strained cell lies 4.0 meV per atom lower than it would if its stress were linear in the strain, so the stresses give no reliable elastic constants. That can happen where a strain lets an open shell's orbitals or spins settle into another state, or where the crystal is near an instability.", "A linear fit to the stresses all the same gives, in GPa, C₁₁ = 184, C₁₂ = 123, C₄₄ = 10.0 (atoms relaxed under strains of about 2%). Hill's mean of those gives a bulk modulus of 144 GPa and a shear modulus of 15.8 GPa. These numbers may be far off, and don't count as results."]}, "run_times": {"this_calculation": ["r²SCAN relaxation in a fixed cell for the elastic constants (1 atom, 29×29×29 k-mesh, spin-polarised, 1 step): 17 s on 4 vCPUs (Intel Xeon).", "r²SCAN relaxation in a fixed cell for the elastic constants, 2 runs (1 atom, 29×29×29 k-mesh, spin-polarised, 1 step): 29 to 35 s each on 16 vCPUs (Intel Xeon).", "B3LYP relaxation in a fixed cell for the elastic constants, 3 runs (1 atom, 14×14×14 k-mesh, spin-polarised, 1 step): 56 s to 4.4 min each on 16 vCPUs (Intel Xeon), summing to 8.0 min.", "r²SCAN single point for the elastic constants, 10 runs (1 atom, spin-polarised): from 7 s (14×14×14 k-mesh) to 18 s (16×16×16 k-mesh) on 4 vCPUs (Intel Xeon), summing to 2.4 min.", "r²SCAN single point for the elastic constants, 3 runs (1 atom, 29×29×29 k-mesh, spin-polarised): 19 to 89 s each on 4 vCPUs (Intel Xeon), summing to 3.0 min.", "B3LYP single point for the elastic constants, 2 runs (1 atom, 16×16×16 k-mesh, spin-polarised): 4.7 to 6.6 min each on 16 vCPUs (Intel Xeon).", "Together these used 5.8 vCPU-hours."]}}